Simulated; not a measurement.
{"formula": "CuBSe2", "space_group": "Pna2_1", "property": "point defect", "of": {"defect": "B vacancy"}, "method": {"name": "r²SCAN supercell at one k-point, searched from several starting structures in PBEsol, corrected for its size, and set against HSE06's band edges", "program": "VASP 6.6.1, with our DFT code for the band edges and the permittivity, and pydefect 0.10.1 for the correction"}, "notes": ["Charges from +1 to −3 were calculated, in a supercell of 64 atoms whose images lie 11.3 Å apart. There, at one mean-value k-point, away from Γ, VASP relaxed 36 defect structures with PBEsol, and then, with r²SCAN, the best at each charge that the defect held. A relaxation stops, often at its first step in the second functional, once it is predicted to gain under 4 meV more in the first or 8 meV in the second, and that gain is counted. One that runs out of steps may have up to 50 meV left. The size correction (after Kumagai and Oba) uses a static permittivity of 9.3 to 9.8 by axis.", "The remaining notes are on the crystal's structure and ground state.", "r²SCAN puts Cu's and Ag's filled d levels too high, so such a compound's gap is typically 0.6 to 1.1 eV too narrow, and can close."], "caution": "Some of these results are doubtful; see the notes after them.", "structure": {"cell": {"a": 6.137, "b": 7.381, "c": 5.986}, "sites": [["Cu", "4a", 0.0876, 0.1257, 0], ["B", "4a", 0.0647, 0.6266, 0.0084], ["Se", "4a", 0.0577, 0.6044, 0.6558], ["Se", "4a", 0.1072, 0.144, 0.607]], "relaxed_in": "r²SCAN", "starting_structure": "a calculated one from the Alexandria database"}, "values": {"host_band_gap_eV": 2.6, "stable_charges": [0, -1, -2, -3], "transition_levels": [{"charges": "0/-1", "above_valence_band_eV": 0.16, "below_conduction_band_eV": 2.45, "kind": "probably a shallow acceptor"}, {"charges": "-1/-2", "above_valence_band_eV": 0.52, "below_conduction_band_eV": 2.08}, {"charges": "-2/-3", "above_valence_band_eV": 0.96, "below_conduction_band_eV": 1.65}], "formation_energy_with_fermi_level_at_valence_band_top_eV": {"0": 2.0, "-1": 2.16, "-2": 2.68, "-3": 3.64}, "formation_energy_with_fermi_level_in_mid_gap_eV": -0.27, "growth_for_these_energies": {"favours_the_defect": "most", "chemical_potentials_from_elements_at_0_K_eV": {"B": -0.37}, "in_equilibrium_with": ["the phases into which the crystal would decompose, in its place", "solid BSe from our own calculations", "solid BSe₂ from the Materials Project"]}, "opposite_growth": {"chemical_potentials_from_elements_at_0_K_eV": {"B": -0.16}, "in_equilibrium_with": ["the phases into which the crystal would decompose, in its place", "solid BSe from our own calculations", "solid B₇Se₃ from our own calculations"], "adds_to_formation_energy_eV": 0.21}, "unpaired_electrons": {"0": 1, "-1": null, "-2": 1, "-3": 0}}, "ground_state": {"method": "r²SCAN", "program": "our DFT code", "energy_above_hull_meV_per_atom": 44, "magnetic_order": "none"}, "notes_on_the_results": {"notes": ["Aligned by the mean electrostatic potential, HSE06's valence-band top lies 0.55 eV below r²SCAN's, and its conduction-band bottom 0.19 eV above r²SCAN's, whose gap is 1.86 eV with the supercell's settings. Unless it is said below, a deep level stays put while those edges move, so its depth changes by that edge's shift.", "At a charge of 0, −1 and −2 the hole has a wide orbital made of the band's own states, so that hole's energy is counted from the valence-band top, and moves with it from r²SCAN to HSE06.", "At a charge of −3, its 4 nearest Se (at first 2.06 to 2.12 Å away) move by under 0.05 Å on average. At a charge of −2, with one unpaired electron, its 4 nearest Se (at first 2.06 to 2.12 Å away) move about 0.05 Å outwards. At a charge of −1, its 4 nearest Se (at first 2.06 to 2.12 Å away) move about 0.05 Å outwards. At a charge of 0, with one unpaired electron and 49% of the atoms' spin on two Se and two Cu, its 4 nearest Se (at first 2.06 to 2.12 Å away) move about 0.05 Å outwards.", "These energies put the crystal 44 meV per atom above its competing phases of other formulas, so it is taken as level with them, which narrows the chemical potentials' range or fixes them.", "The following capture's numbers are only for information, and aren't settled, since a carrier has a wide orbital, which so small a cell confines. At a charge of −2 the defect can capture an electron from the conduction-band bottom, which frees 1.65 eV. The atoms then move, by 1.3 amu^½ Å in mass-weighted distance, and give 0.07 eV to phonons, so the emission peaks at 1.57 eV. They relax too little within the cell for the phonons' energy to be told from noise, but by a classical estimate the band is 0.15 eV wide at half its height at 300 K. As it came, that energy is 43 meV, for a Huang–Rhys factor of 1.7, which is only for information. The two states' parabolas cross 8.3 eV up, which is the classical barrier to capture without light. Any error in HSE06's gap passes into these energies.", "At a charge of −1 or above, the vacancy's holes can bond the anions around it in many ways. So further starting structures brought those anions together, or moved one towards the empty site. The most promising new structures, if any, were also relaxed in r²SCAN, and count where it finds them clearly lower. A still lower one isn't ruled out. The spin isn't settled, since with two unpaired electrons the charge of −1 lies only about 0.03 eV higher than with none.", "With the Fermi level at the valence-band top, the formation energy is 2.28 eV at a charge of +1. By these runs that charge is never stable, and in a larger cell the defect may not keep it.", "With the Fermi level less than 1.39 eV below the conduction-band bottom its energy is below zero, so it would form until it had pushed the Fermi level back.", "The level (0/−1) is probably shallow, since nearly all of its depth is the correction for the cell's size. The size correction reaches 2.1 eV, so the energy at a charge of −3 is less sure. Each charge's spin was chosen at a k-point that splits degenerate levels, and in PBEsol unless another came close there, so a higher one may be the true one. HSE06 often makes so wide a gap too narrow, by a few tenths of an eV or, in the widest, by over 2 eV, so levels may lie further from one edge or both than is given, and one just inside the true gap may be missed. The edges' error also passes into the formation energies of charged states, and of those with a shallow or localised carrier.", "Another form of this crystal is 2 meV per atom lower, so this one may be unstable to a distortion that this supercell can't hold."], "on_the_method": {"known_error": "This sort of defect wasn't checked systematically, but donors' levels deeper than 0.1 eV were 0.4 eV from measured ones on average, and anion vacancies' 0.6 eV; formation energies were 0.5 eV off for Schottky and Frenkel pairs, nearly all in halides, and a like calculation of neutral oxygen vacancies was 0.8 eV off."}}, "run_times": {"this_property": ["Our DFT code, r²SCAN single point (16 atoms, 36 k-points): 13 s on 4 vCPUs (AMD EPYC).", "Our DFT code, HSE06 single point with band energies (16 atoms, 32 k-points, bands at 4 k-points): 2.3 min on 16 vCPUs (AMD EPYC).", "Our DFT code, r²SCAN single point with band energies (16 atoms, 64 k-points, bands at 4 k-points): 21 s on 4 vCPUs (AMD EPYC).", "Our DFT code, r²SCAN DFPT Γ-point phonons, permittivity and Born charges with their ground state (16 atoms, 72 k-points, further k-points of its own for the field's response): 2.1 min on 16 vCPUs (AMD EPYC).", "pydefect, finite-size charge corrections, 38 runs: 2 to 3 s each on 4 vCPUs, summing to 93 s.", "Its runs, timed or not, include those on the perfect crystal, and any on an element, but not those behind its hull of competing phases."]}}